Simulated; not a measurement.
{"title": "On HfF₄(-111), Si(CH₃)₄ hands one CH₃ to one Hf atom, and leaves with one of the surface's halogen atoms", "sort": "barrier of a ligand exchange", "process": "A model of a step in thermal atomic layer etching. Materials and reagents are varied systematically, so this pair needn't be a known or workable etch.", "equation": "F* + Si(CH₃)₄ → CH₃* + SiF(CH₃)₃", "notation": "A star marks what is bound to the surface. Each gas is the one written molecule, though some would condense or form dimers, as those of Al and Ga do strongly.", "surface": "HfF₄(-111). The reacting atom is one of the top Hf atoms, chosen for its low coordination. It starts with 6 F as neighbours, of which 2 F are terminal. Only paths that hand the ligand to that atom were searched.", "series": [{"series": "On fluorides and fluorinated surfaces, Si(CH₃)₄ hands one CH₃ to a metal atom, and leaves with one of the surface's halogen atoms", "what_changes": "the surface", "here": "HfF₄(-111)"}, {"series": "On surfaces of HfF₄, Si(CH₃)₄ hands one CH₃ to a metal atom, and leaves with one of the surface's halogen atoms", "what_changes": "the face or the site", "here": "HfF₄(-111)"}, {"series": "On HfF₄(-111), a reagent hands one CH₃ to one Hf atom, and leaves with one of the surface's halogen atoms", "what_changes": "the reagent", "here": "Si(CH₃)₄"}, {"series": "On HfF₄(-111), Si(CH₃)₃L hands one L to one Hf atom, and leaves with one of the surface's halogen atoms", "what_changes": "the ligand L", "here": "CH₃"}, {"series": "On HfF₄(-111), SiL₄ hands one L to one Hf atom, and leaves with one of the surface's halogen atoms", "what_changes": "the ligand L", "here": "CH₃"}], "method": {"slab": "The slab was cut from the crystal, at r²SCAN+rVV10's lattice, as a stoichiometric and nonpolar one whose ending the learned potential PET-MAD chose. Both its sides were relaxed in r²SCAN+rVV10 before its lowest atoms were held. For this record DFT relaxed all but the 69 held atoms of the slab's 195 (Hf₃₉F₁₅₆), in a periodic cell of 12.51 by 15.25 Å at 111° (1.78 nm²) that is 32.5 Å high.", "dft": "Plane-wave PAW DFT, with a cutoff of 570 eV (around which the plane waves fade out), the Γ point alone, Gaussian smearing of 0.02 eV and a dipole correction. Each gas is one molecule in a box, at the same cutoff. Structures were converged on r²SCAN+rVV10's own forces, to 0.03 eV/Å unless a doubt says otherwise, by our optimiser, in which a learned potential only chooses the next point. Each energy is then a single point with a search for lower electronic states, magnetic ones included. The values in HSE06-D3(BJ), rev-vdW-DF2, RPBE and ωB97M-V are such single points on r²SCAN+rVV10's structures, and not those methods' own minima or saddles. RPBE has no dispersion term, so can put a state that dispersion binds, as it does a large adsorbed molecule, far too high.", "search": "Paths were searched with the potential PET-MAD (PET-MAD-S 1.6, learned from r²SCAN without spin), with D3(BJ) added. From 56 choices of reacting atoms it relaxed 224 poses with the bonds half made, tried to climb from 33 of them to saddles, and drove the bonds from 20 other starts, and found 48 paths, repeats included. The choices were of these sorts: Si goes to a terminal F of the same Hf atom; Si goes to a bridging F of the same Hf atom; Si goes to a terminal F that isn't bonded to that Hf atom; Si goes to a bridging F that isn't bonded to that Hf atom. 6 of the lowest paths were then tried in DFT. The record gives one that runs downhill from the gas if there is one, and otherwise the lowest, preferring those without side reactions. Each saddle has a negative curvature in DFT, and was followed down on both sides. A lower path, or another reaction altogether, may exist. Any barrier between the gas and the path's start wasn't searched for in DFT. Where a path's products lie above its saddle, it was ranked mostly by their energy in the potential. The potential also searched for deeper bound states, from about 30 starts in which the ligand had already passed. In r²SCAN+rVV10, none had a rise to the products over 0.1 eV above the path's largest.", "zero_point_terms": "They are harmonic, from the vibrations of 15 atoms at and around the reacting bonds, with all the others held. None is given for a value whose free molecule isn't wholly among those atoms.", "warnings": "The optimiser's points go through the program's interface for dynamics, which can warn of a trajectory's energy whenever the search jumps to an unrelated structure. A real change of electronic state at a given structure shows against its single point, and is then listed as a doubt."}, "known_errors": ["This sort missed our check against the temperatures at which chlorosilanes begin to exchange Cl for F on fluoride powders, which tests only an order. Over 14 cases, the path's highest point over the free reagent in r²SCAN+rVV10 put 16 of 22 like pairs (73%) in the measured order, where the mark was 75% and chance gives 50%. No other reagent or sort of surface was tested. Si(CH₃)₄, which doesn't react, lay above SiCl₄ on 5 of the 5 fluorides that have both values, where the mark was 5 of 6. No single step's measured barrier was found.", "A search with twice the effort and another seed led DFT to a highest saddle or a product over 0.1 eV lower in 8 of 28 repeated cases (by up to 1.19 eV), and to another sort of outcome in 3. On bare oxides alone, it found a lower one in 4 of 7. A finer k-mesh changed 14 cases' energies by 0.003 eV on average (0.4% of their mean size), and by at most 0.01.", "Molecules and crystals passed our check of the changes between like cases, against measured or tabulated enthalpies, which include the vibrations that these energies lack. r²SCAN+rVV10's mean errors, with their shares of the enthalpies' mean size, were 0.17 eV (5%) for 19 sublimations of halides, 0.10 eV (9%) for 13 gaseous dimers and adducts, 0.31 eV (33%) for 9 gas reactions that each exchange two to four F for Cl (half of it from InF₃ alone) and 0.33 eV (35%) for 4 reactions that form gaseous acetylacetonates. In the first two groups its values mostly lie above the enthalpies. On r²SCAN+rVV10's structures the four shares were 4, 8, 50 and 52% in HSE06-D3(BJ); 11, 10, 39 and 46% in rev-vdW-DF2; 43, 42, 41 and 53% in RPBE; 4, 5, 35 and 24% in ωB97M-V.", "Energies are electronic ones, extrapolated to no smearing, with no zero-point, thermal or entropy terms and no spin–orbit coupling. They hold for this slab and coverage, and the slab's size wasn't varied for this case."], "reacting_bonds": {"site_and_mechanism": "Si goes to a terminal F of the same Hf atom", "bonds_to_form": ["C209–Hf13", "Si196–F174"], "bonds_to_break": ["Si196–C209"], "bonds_free_to_break_or_stay": ["F174–Hf13"]}, "outcome": "One saddle was found on the path.", "values": [{"quantity": "barrier", "definition": "The energy of the saddle less that of intermediate 1.", "eV": {"r²SCAN+rVV10": 1.37, "HSE06-D3(BJ)": 1.46, "rev-vdW-DF2": 1.41, "RPBE": 1.83, "ωB97M-V": 1.33}, "agreement": "The slab's 4 methods with dispersion span 0.13 eV, or 9% of r²SCAN+rVV10's value.", "zero_point_term_to_add_eV": {"r²SCAN+rVV10": -0.03}}, {"quantity": "saddle's energy from the gas", "definition": "The energy of the saddle less that of the reactants apart. It's negative where the saddle lies below the gas's level.", "eV": {"r²SCAN+rVV10": 0.87, "HSE06-D3(BJ)": 0.99, "rev-vdW-DF2": 1.12, "RPBE": 2.47, "ωB97M-V": 0.87}, "agreement": "The slab's 4 methods with dispersion agree on the sign, and span 0.25 eV, or 29% of r²SCAN+rVV10's value. RPBE, without dispersion, has the same sign as r²SCAN+rVV10."}, {"quantity": "reverse barrier", "definition": "The energy of the saddle less that of the path's end.", "eV": {"r²SCAN+rVV10": 0.85, "HSE06-D3(BJ)": 0.87, "rev-vdW-DF2": 0.78, "RPBE": 0.9, "ωB97M-V": 0.87}, "agreement": "The slab's 4 methods with dispersion span 0.09 eV, or 11% of r²SCAN+rVV10's value.", "zero_point_term_to_add_eV": {"r²SCAN+rVV10": 0.0}}, {"quantity": "largest rise", "definition": "Each method's own largest rise from one state to a later one, between the reactants and the products, among the states that it calculated. In r²SCAN+rVV10 it's from intermediate 1 to the saddle.", "eV": {"r²SCAN+rVV10": 1.37, "HSE06-D3(BJ)": 1.46, "rev-vdW-DF2": 1.41, "RPBE": 2.47, "ωB97M-V": 1.33}, "agreement": "The slab's 4 methods with dispersion span 0.13 eV, or 9% of r²SCAN+rVV10's value.", "zero_point_term_to_add_eV": {"r²SCAN+rVV10": -0.03}}, {"quantity": "adsorption energy", "definition": "The energy of intermediate 1 less that of the reactants apart. It's negative where the gas binds, before it reacts. Only places near the reacting sites were searched.", "eV": {"r²SCAN+rVV10": -0.5, "HSE06-D3(BJ)": -0.47, "rev-vdW-DF2": -0.29, "RPBE": 0.64, "ωB97M-V": -0.46}, "agreement": "The slab's 4 methods with dispersion agree on the sign, and span 0.21 eV, or 42% of r²SCAN+rVV10's value. RPBE, without dispersion, has the opposite sign to r²SCAN+rVV10."}, {"quantity": "reaction energy", "definition": "The energy of the products apart less that of the reactants apart. It's negative where the step releases energy. The surface after was relaxed from this path's end, and may not be in its lowest form.", "eV": {"r²SCAN+rVV10": 0.69, "HSE06-D3(BJ)": 0.67, "rev-vdW-DF2": 0.73, "RPBE": 0.81, "ωB97M-V": 0.64}, "agreement": "The slab's 4 methods with dispersion agree on the sign, and span 0.09 eV, or 13% of r²SCAN+rVV10's value. RPBE, without dispersion, has the same sign as r²SCAN+rVV10."}, {"quantity": "reaction energy before anything leaves", "definition": "The energy of the path's end less that of the reactants apart.", "eV": {"r²SCAN+rVV10": 0.02, "HSE06-D3(BJ)": 0.12, "rev-vdW-DF2": 0.34, "RPBE": 1.57, "ωB97M-V": -0.01}, "agreement": "The slab's 4 methods with dispersion lie on both sides of zero, and span 0.35 eV."}, {"quantity": "desorption energy of what leaves", "definition": "The energy of the products apart less that of the path's end. It includes the surface's relaxation afterwards, and no barrier to it was searched for.", "eV": {"r²SCAN+rVV10": 0.67, "HSE06-D3(BJ)": 0.56, "rev-vdW-DF2": 0.4, "RPBE": -0.76, "ωB97M-V": 0.65}, "agreement": "The slab's 4 methods with dispersion agree on the sign, and span 0.27 eV, or 40% of r²SCAN+rVV10's value. RPBE, without dispersion, has the opposite sign to r²SCAN+rVV10."}], "rate_constants": {"about": "log₁₀ of rates in s⁻¹ over one saddle at one site, by harmonic transition-state theory. Each takes its method's energies, and r²SCAN+rVV10's quantum vibrations of the atoms that the zero-point terms cover, with those under 50 cm⁻¹ raised to that. The spread is that of the methods with dispersion. It isn't the whole error, since tunnelling, other paths, anharmonic motion and the other atoms' entropy are left out. None is given where a barrier is too low for the theory, or from a molecule that the method binds by under 3kT. They haven't been checked against measurements, and aren't rates of growth or etching.", "tables": [{"of": "From intermediate 1 over the saddle. The molecule can desorb instead, so this doesn't rank gases by how readily they react.", "rates": [{"celsius": 150, "log10_per_second": {"r²SCAN+rVV10": -3.8, "HSE06-D3(BJ)": -4.9, "rev-vdW-DF2": -4.3, "RPBE": null, "ωB97M-V": -3.3}, "spread_in_decades": 1.6}, {"celsius": 250, "log10_per_second": {"r²SCAN+rVV10": -0.7, "HSE06-D3(BJ)": -1.6, "rev-vdW-DF2": -1.1, "RPBE": null, "ωB97M-V": -0.4}, "spread_in_decades": 1.2}, {"celsius": 350, "log10_per_second": {"r²SCAN+rVV10": 1.3, "HSE06-D3(BJ)": 0.6, "rev-vdW-DF2": 1.0, "RPBE": null, "ωB97M-V": 1.7}, "spread_in_decades": 1.1}]}, {"of": "Backwards from the path's end over the saddle. The molecule can desorb instead, so this doesn't rank gases by how readily they react.", "rates": [{"celsius": 150, "log10_per_second": {"r²SCAN+rVV10": 2.2, "HSE06-D3(BJ)": 1.9, "rev-vdW-DF2": 2.9, "RPBE": null, "ωB97M-V": 1.8}, "spread_in_decades": 1.1}, {"celsius": 250, "log10_per_second": {"r²SCAN+rVV10": 4.1, "HSE06-D3(BJ)": 3.8, "rev-vdW-DF2": 4.7, "RPBE": null, "ωB97M-V": 3.8}, "spread_in_decades": 0.9}, {"celsius": 350, "log10_per_second": {"r²SCAN+rVV10": 5.4, "HSE06-D3(BJ)": 5.2, "rev-vdW-DF2": 5.9, "RPBE": null, "ωB97M-V": 5.2}, "spread_in_decades": 0.7}]}]}, "notes": ["Where two minima follow each other on the path, the saddle between them wasn't located. They can differ in conformation or in bonding."], "states": {"about": "All of these are r²SCAN+rVV10's, unless a key names another method. An atom's number is its place in the cell, and a bonded neighbour is any atom within about 1.3 times the sum of the covalent radii, which at a saddle can be a mere contact. Energies count from the surface before the step, with any arriving gas far away. An imaginary wavenumber is from DFT's curvature along a direction that the optimiser's model gave, so its size is a lower limit. Stiff vibrations are the harmonic ones above 1300 cm⁻¹, of the atoms around the reacting bonds alone. A slab's gap and edges are those of the whole thin slab at its k-points, surface states and underside included, so they aren't the material's own. Where a molecule has no bound empty level, its LUMO is a state of its box. The dipole is the whole cell's, and is positive where its positive end is on top.", "in_order": [{"state": "the surface before the step", "is": "a minimum", "lengths_Å": {"F174–Hf13": 1.88}, "bonded_neighbours_Å": {"Hf13": "F174 1.88, F175 1.88, F153 2.07, F76 2.08, F77 2.09, F82 2.13", "F174": "Hf13 1.88"}, "bader_charges_e": {"Hf13": 2.89, "F174": -0.68}, "gap_eV": {"r²SCAN+rVV10": 6.02, "HSE06-D3(BJ)": 7.61}, "band_edges_from_the_vacuum_eV": {"r²SCAN+rVV10": {"highest_filled": -10.51, "lowest_empty": -4.49}, "HSE06-D3(BJ)": {"highest_filled": -11.7, "lowest_empty": -4.09}}, "dipole_e_Å": -0.11}, {"state": "the arriving gas", "is": "a molecule of SiC₄H₁₂", "lengths_Å": {"Si196–C209": 1.87}, "stiff_vibrations_per_cm": [1454, 1455, 3019, 3096, 3097], "bonded_neighbours_Å": {"Si196": "C205 1.87, C209 1.87, C197 1.87, C201 1.87", "C209": "H210 1.09, H212 1.09, H211 1.09, Si196 1.87"}, "bader_charges_e": {"Si196": 2.94, "C209": -0.72}, "homo_lumo_gap_eV": {"r²SCAN+rVV10": 7.08, "HSE06-D3(BJ)": 7.36}}, {"state": "the path's start", "is": "a minimum", "energy_eV": -0.47, "lengths_Å": {"C209–Hf13": 3.75, "Si196–F174": 3.88, "Si196–C209": 1.88, "F174–Hf13": 1.88}}, {"state": "intermediate 1", "is": "a minimum", "energy_eV": -0.5, "lengths_Å": {"C209–Hf13": 2.82, "Si196–F174": 3.72, "Si196–C209": 1.91, "F174–Hf13": 1.9}, "stiff_vibrations_per_cm": [1452, 1464, 2962, 3074, 3122], "bonded_neighbours_Å": {"Hf13": "F175 1.88, F174 1.90, F77 2.07, F76 2.12, F153 2.12, F82 2.15, C209 2.82", "F174": "Hf13 1.90", "Si196": "C197 1.87, C205 1.87, C201 1.87, C209 1.91", "C209": "H211 1.09, H212 1.10, H210 1.10, Si196 1.91, Hf13 2.82"}, "bader_charges_e": {"Hf13": 2.87, "F174": -0.69, "Si196": 2.94, "C209": -0.71}, "gap_eV": {"r²SCAN+rVV10": 3.71, "HSE06-D3(BJ)": 4.74}, "dipole_e_Å": 0.34}, {"state": "the saddle", "is": "a saddle", "energy_eV": 0.87, "lengths_Å": {"C209–Hf13": 2.31, "Si196–F174": 1.96, "Si196–C209": 2.46, "F174–Hf13": 2.01}, "angles_deg": {"Si196–C209–Hf13": 88, "F174–Hf13–C209": 79, "C209–Si196–F174": 76, "Hf13–F174–Si196": 113}, "imaginary_wavenumber_per_cm": 185, "stiff_vibrations_per_cm": [1427, 1460, 2885, 3076, 3149], "bonded_neighbours_Å": {"Hf13": "F175 1.89, F174 2.01, F77 2.09, F82 2.14, F153 2.14, F76 2.19, C209 2.31, H212 2.31", "F174": "Si196 1.96, Hf13 2.01", "Si196": "C205 1.85, C201 1.86, C197 1.87, F174 1.96", "C209": "H210 1.09, H211 1.09, H212 1.11, Hf13 2.31"}, "bader_charges_e": {"Hf13": 2.82, "F174": -0.81, "Si196": 2.89, "C209": -0.6}, "gap_eV": {"r²SCAN+rVV10": 3.54, "HSE06-D3(BJ)": 4.55}, "dipole_e_Å": 0.54, "other_bonds_since_the_reactants": "Hf13–H212 formed"}, {"state": "the path's end", "is": "a minimum", "energy_eV": 0.02, "lengths_Å": {"C209–Hf13": 2.2, "Si196–F174": 1.72, "Si196–C209": 3.75, "F174–Hf13": 2.11}, "stiff_vibrations_per_cm": [1422, 1438, 2964, 3056, 3111], "bonded_neighbours_Å": {"Hf13": "F175 1.89, F82 2.07, F174 2.11, F77 2.16, F153 2.17, F76 2.28, C209 2.20", "F174": "Si196 1.72, Hf13 2.11", "Si196": "F174 1.72, C201 1.83, C205 1.84, C197 1.84", "C209": "H210 1.09, H211 1.09, H212 1.10, Hf13 2.20"}, "bader_charges_e": {"Hf13": 2.76, "F174": -0.85, "Si196": 3.02, "C209": -0.49}, "gap_eV": {"r²SCAN+rVV10": 3.08, "HSE06-D3(BJ)": 4.14}, "dipole_e_Å": 0.66}, {"state": "the surface after the step", "is": "a minimum", "lengths_Å": {"C209–Hf13": 2.17}, "stiff_vibrations_per_cm": [1403, 1409, 2984, 3054, 3088], "bonded_neighbours_Å": {"Hf13": "F175 1.88, F153 2.07, F76 2.08, F77 2.09, F82 2.20, C209 2.17", "C209": "H210 1.09, H211 1.10, H212 1.10, Hf13 2.17"}, "bader_charges_e": {"Hf13": 2.76, "C209": -0.59}, "gap_eV": {"r²SCAN+rVV10": 3.34, "HSE06-D3(BJ)": 4.43}, "band_edges_from_the_vacuum_eV": {"r²SCAN+rVV10": {"highest_filled": -7.69, "lowest_empty": -4.35}, "HSE06-D3(BJ)": {"highest_filled": -8.38, "lowest_empty": -3.95}}, "dipole_e_Å": 0.03}, {"state": "the leaving gas", "is": "a molecule of SiC₃H₉F", "lengths_Å": {"Si196–F174": 1.61}, "bonded_neighbours_Å": {"F174": "Si196 1.61", "Si196": "F174 1.61, C205 1.86, C197 1.86, C201 1.86"}, "bader_charges_e": {"F174": -0.88, "Si196": 3.06}, "homo_lumo_gap_eV": {"r²SCAN+rVV10": 7.3, "HSE06-D3(BJ)": 7.62}}]}, "structures": {"about": "Positions in Å of the reacting groups and the atoms that hold them, with the vacuum along +z. The minima and saddles are r²SCAN+rVV10's. The slab is periodic in its plane, so two bonded atoms may be printed a cell apart.", "the path's start": "Hf13 6.37 10.30 19.47; F76 5.59 12.01 18.59; F77 7.32 10.32 17.62; F82 4.82 9.62 18.17; F153 6.90 8.32 19.20; F174 7.80 11.28 20.19; F175 5.22 10.09 20.94; Si196 10.66 9.65 22.24; C197 12.07 8.52 21.75; H198 11.90 7.51 22.14; H199 12.14 8.47 20.66; H200 13.03 8.87 22.11; C201 10.91 11.33 21.45; H202 11.89 11.74 21.71; H203 10.85 11.25 20.36; H204 10.15 12.05 21.77; C205 10.61 9.83 24.10; H206 11.54 10.27 24.48; H207 9.79 10.47 24.42; H208 10.48 8.86 24.59; C209 9.06 8.86 21.65; H210 9.07 8.83 20.55; H211 8.97 7.84 22.02; H212 8.19 9.42 21.99", "the saddle": "Hf13 6.34 10.29 19.54; F76 5.47 11.98 18.45; F77 7.36 10.52 17.72; F82 4.85 9.50 18.23; F153 6.93 8.31 18.96; F174 7.35 11.92 20.13; F175 4.86 10.47 20.68; Si196 8.89 11.50 21.25; C197 10.17 10.32 21.96; H198 9.85 9.75 22.83; H199 10.56 9.64 21.20; H200 11.00 10.97 22.27; C201 9.85 12.35 19.90; H202 10.91 12.34 20.13; H203 9.70 11.80 18.97; H204 9.49 13.38 19.78; C205 8.22 12.57 22.60; H206 9.04 12.88 23.25; H207 7.74 13.46 22.19; H208 7.48 12.05 23.22; C209 7.55 9.44 21.31; H210 8.33 8.71 21.13; H211 7.59 9.76 22.36; H212 6.61 8.85 21.33", "the path's end": "Hf13 6.17 10.19 19.57; F76 5.57 12.11 18.49; F77 7.33 10.55 17.78; F82 4.75 9.43 18.27; F153 6.95 8.32 18.80; F174 7.54 11.57 20.39; F175 4.64 10.78 20.51; Si196 8.95 11.93 21.31; C197 9.55 10.36 22.06; H198 8.88 9.94 22.80; H199 9.75 9.61 21.29; H200 10.50 10.58 22.55; C201 10.04 12.51 19.96; H202 11.08 12.51 20.29; H203 9.95 11.80 19.13; H204 9.76 13.51 19.65; C205 8.35 13.20 22.50; H206 9.19 13.57 23.09; H207 7.91 14.05 21.97; H208 7.61 12.79 23.18; C209 6.61 9.00 21.36; H210 7.55 8.44 21.38; H211 6.48 9.54 22.30; H212 5.80 8.25 21.33"}, "run_times": ["search for a molecule's low forms with the learned potential OrbMol-v2, 2 runs (14 to 17 atoms): 22 to 34 s each on 8 vCPUs (AMD EPYC).", "search for the step's paths with the learned potential PET-MAD and D3(BJ) (212 atoms): 12,817 s on 16 vCPUs (AMD EPYC).", "r²SCAN+rVV10 relaxation, with the learned potential PET-MAD choosing the steps, 9 runs (195 to 212 atoms): 155 to 799 s each on 16 vCPUs (AMD EPYC, AMD EPYC 9755, Intel Xeon, Intel Xeon 6975P-C).", "r²SCAN+rVV10 single point, with a search for lower electronic states, 13 runs (195 to 212 atoms): 213 to 1,010 s each on 16 vCPUs (AMD EPYC, Intel Xeon, Intel Xeon 6975P-C).", "r²SCAN+rVV10 relaxation of a molecule in the DFT code, with the learned potential PET-MAD choosing the steps, 3 runs (14 to 17 atoms): 24 to 26 s each on 8 vCPUs (AMD EPYC).", "r²SCAN+rVV10 single point of a molecule in the DFT code, with a search for lower electronic states, 5 runs (14 to 17 atoms): 27 to 65 s each on 8 vCPUs (AMD EPYC).", "r²SCAN+rVV10 search for saddles and their ends in the DFT code, with the learned potential PET-MAD choosing the steps (212 atoms): 7,354 s on 16 vCPUs (AMD EPYC 9755).", "rev-vdW-DF2 single point of a molecule in the DFT code, with a search for lower electronic states, 4 runs (14 to 17 atoms): 20 to 41 s each on 8 vCPUs (AMD EPYC).", "RPBE single point of a molecule in the DFT code, with a search for lower electronic states, 4 runs (14 to 17 atoms): 11 to 24 s each on 8 vCPUs (AMD EPYC).", "HSE06-D3(BJ) single point of a molecule in the DFT code, with a search for lower electronic states, 3 runs (14 to 17 atoms): 30 to 38 s each on 8 vCPUs (AMD EPYC).", "ωB97M-V single point of a molecule in the DFT code, with a search for lower electronic states, 2 runs (14 to 17 atoms): 73 to 81 s each on 8 vCPUs (AMD EPYC).", "rev-vdW-DF2 single point, with a search for lower electronic states, 3 runs (195 to 198 atoms): 168 to 231 s each on 16 vCPUs (AMD EPYC, Intel Xeon).", "RPBE single point, with a search for lower electronic states, 3 runs (195 to 198 atoms): 140 to 171 s each on 16 vCPUs (Intel Xeon).", "HSE06-D3(BJ) single point, with a search for lower electronic states, 2 runs (195 atoms): 29 to 31 s each on one H200.", "ωB97M-V single point, with a search for lower electronic states, 2 runs (195 atoms): 92 to 111 s each on one H200.", "rev-vdW-DF2 single points on 4 structures in the DFT code, with a search for lower electronic states (212 atoms): 1,061 s on 16 vCPUs (Intel Xeon 6975P-C).", "RPBE single points on 4 structures in the DFT code, with a search for lower electronic states (212 atoms): 1,274 s on 16 vCPUs (Intel Xeon).", "HSE06-D3(BJ) single points on 4 structures in the DFT code, with a search for lower electronic states (212 atoms): 154 s on one H100.", "ωB97M-V single points on 4 structures in the DFT code, with a search for lower electronic states (212 atoms): 481 s on one H100.", "r²SCAN+rVV10 force constants by finite differences in the DFT code, 5 runs (195 to 212 atoms): 798 to 4,112 s each on 16 vCPUs (AMD EPYC, Intel Xeon 6975P-C).", "r²SCAN+rVV10 force constants by finite differences in the DFT code, 2 runs (14 to 17 atoms): 131 to 207 s each on 8 vCPUs (AMD EPYC).", "search for bound states with the learned potential PET-MAD and D3(BJ) (212 atoms): 811 s on 16 vCPUs (AMD EPYC).", "search for low forms with the learned potential PET-MAD and D3(BJ) (198 atoms): 4,139 s on 16 vCPUs (AMD EPYC).", "HSE06-D3(BJ) single point, with a search for lower electronic states (198 atoms): 37 s on one H100.", "ωB97M-V single point, with a search for lower electronic states (198 atoms): 130 s on one H100.", "r²SCAN+rVV10 relaxation of a molecule in the DFT code, with the learned potential OrbMol-v2 choosing the steps, 2 runs (14 to 17 atoms): 19 to 21 s each on 16 vCPUs (AMD EPYC).", "HSE06-D3(BJ) single point of a molecule in the DFT code, with a search for lower electronic states (17 atoms): 10 s on one H200.", "ωB97M-V single point of a molecule in the DFT code, with a search for lower electronic states, 2 runs (14 to 17 atoms): 18 s each on one H200.", "a run of the DFT code that needed more memory (14 atoms): 55 s on 8 vCPUs (AMD EPYC)."]}